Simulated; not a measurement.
{"formula": "MgHgS2", "space_group": "R-3m", "property": "spin–orbit splittings at the band edges", "method": {"name": "r²SCAN with spin–orbit coupling", "program": "dft", "known_error": "In our tests on 11 semiconductors with no atom heavier than tellurium, r²SCAN's split-off energies were typically 5% under the measured ones (in Carrier and Wei, arXiv:cond-mat/0403409), while its gaps are usually too narrow, and its spin splittings have had only one test against measurement (Sakano et al., arXiv:1205.3005)."}, "notes": ["The bands, and so the gap, were made self-consistent with spin–orbit coupling, with no atom moved.", "The crystal has an inversion, which with time reversal keeps every level twofold, so no band's spins are split.", "Coordinates of k are in the reciprocal axes of the conventional cell.", "The remaining notes are on the crystal's structure and ground state.", "The gap in r²SCAN is typically 20 to 30% too narrow, by our tests."], "caution": "The crystal's structure or ground state is in some doubt; see the notes after the results.", "values": {"r²SCAN_gap_without_the_coupling_eV": 1.93, "r²SCAN_gap_with_the_coupling_eV": 1.9, "valence_top_at": "zone-boundary point k = (0, 0, 1.5)", "conduction_bottom_at": "near k = (0.46, 0, 0.96)", "valence_spin_splitting_meV": 0, "valence_spin_splitting_coefficient_α_eV_Å": 0, "conduction_spin_splitting_meV": 0, "conduction_spin_splitting_coefficient_α_eV_Å": 0}, "structure": {"cell": {"a": 3.943, "c": 21.51}, "sites": [["Mg", "3a", 0, 0, 0], ["Hg", "3b", 0, 0, 0.5], ["S", "6c", 0, 0, 0.3924]], "relaxed_in": "r²SCAN", "starting_structure": "a calculated one from the Alexandria database"}, "ground_state": {"method": "r²SCAN", "program": "dft", "energy_above_hull_meV_per_atom": 68, "magnetic_order": "none"}, "notes_on_the_results": {"notes": ["Without the coupling, neither edge is a threefold level that lies clear of the other bands, so no split-off energy is given.", "The remaining notes are on the crystal's structure and ground state.", "Another structure of this formula, one from Alexandria in space group Pna2_1, lies 33 meV per atom below the crystal."]}, "run_times": {"this_property": ["r²SCAN+SOC single point with band energies (4 atoms, 108 k-points, with a search for the band edges over many further k-points): 5 s on 16 vCPUs (AMD EPYC)."]}}